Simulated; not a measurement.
{"formula": "K4BaSi3O9", "space_group": "Ama2", "property": "relaxed structure and formation energy", "method": {"name": "r²SCAN", "program": "dft", "known_error": "On oxides and halides in our tests, it missed measured formation enthalpies by 0.07 eV per atom and volumes by 1% on average. Its competing phases and elements may have used any of our builds. Put on one zero, their energies agreed within 0.13 meV per atom in nine of ten, but about one magnetic run in fifty ended in another state."}, "notes": ["A learned potential took the relaxation's first steps, and DFT finished it. No distortion of lower symmetry was looked for, except any that an order of spins or orbitals brings, so the crystal may be unstable against one.", "The hull is built from a list of measured and predicted phases of these elements, in the same method. Most of those were relaxed by a learned potential and then loosely by DFT, which in a few left the potential's cell as it was.", "A label such as K1 counts that element's sites, in the structure's order.", "The formation energy is relative to bcc K, bcc Ba, diamond Si and O₂ molecules.", "Our list of phases has no other structure of this formula, so none was compared.", "The gap in r²SCAN is typically 20 to 30% too narrow, by our tests."], "values": {"formation_energy_eV_per_atom": -2.75, "energy_above_hull_meV_per_atom": 0, "cohesive_energy_eV_per_atom": 5.4, "band_gap_eV": 5.01, "gap_is_direct": false, "least_direct_gap_eV": 5.03, "density_g_per_cm3": 3.2, "volume_Å3_per_atom": 15.92, "magnetic_order": "none", "dimensions_of_bonding": 3, "is_polar": true, "nearest_neighbours_Å": {"Si–O": 1.59, "Ba–O": 2.54, "K–O": 2.63}, "neighbours": {"K1": "6 O (2 at 2.63, 2 at 2.84 and 2 at 2.90 Å) [3 more O at 3.39 to 3.47 Å]", "K2": "9 O at 2.87 to 3.27 Å", "K3": "10 O at 2.72 to 3.51 Å and 4 Si (2 at 3.27 and 2 at 3.38 Å) [3 more O at 4.18 to 4.21 Å]", "K4": "6 O at 2.71 to 2.79 Å [KO₆ octahedron, angles 77 to 106°]", "Ba": "8 O at 2.54 to 3.14 Å", "Si1 and Si2": "4 O at 1.59 to 1.67 Å [SiO₄ tetrahedron, angles 104 to 119°]", "O1": "2 Si at 1.66 Å (156° apart) and 3 K (2 at 2.84 and 1 at 2.93 Å)", "O2": "1 Si at 1.61 Å, 4 K (1 at 2.72, 1 at 2.75 and 2 at 2.87 Å) and 1 Ba at 2.90 Å", "O3": "1 Si at 1.59 Å, 1 Ba at 2.54 Å and 4 K (1 at 2.79, 2 at 2.90 and 1 at 3.51 Å)", "O4": "1 Si at 1.60 Å, 4 K (2 at 2.63 to 2.71 and 2 at 3.12 to 3.27 Å) and 1 Ba at 2.78 Å", "O5": "1 Si at 1.60 Å, 1 Ba at 2.68 Å and 3 K (1 at 2.73, 1 at 2.87 and 1 at 2.95 Å)", "O6": "2 Si at 1.67 Å (166° apart), 3 K (1 at 2.84, 1 at 3.03 and 1 at 3.27 Å) and 1 Ba at 3.14 Å"}, "shortest_distances_of_other_pairs_Å": {"Si–Si": 3.26, "Ba–Si": 3.26, "K–K": 3.43, "K–Ba": 3.61}, "lowest_mixture_of_other_formulas": [{"formula": "K2SiO3", "space_group": "Cmce", "share_of_atoms": 0.706, "formation_energy_eV_per_atom": -2.538, "structure_is_by_analogy": true}, {"formula": "BaSiO3", "space_group": "C2/c", "share_of_atoms": 0.294, "formation_energy_eV_per_atom": -3.243, "structure_is_from": "the Materials Project"}], "energy_above_that_mixture_meV_per_atom": -5}, "structure": {"cell": {"a": 11.141, "b": 8.117, "c": 11.974}, "sites": [["K", "4a", 0, 0, 0], ["K", "4a", 0, 0, 0.4725], ["K", "4b", 0.25, 0.0496, 0.6876], ["K", "4b", 0.25, 0.2422, 0.9696], ["Ba", "4b", 0.25, 0.0033, 0.2255], ["Si", "4b", 0.25, 0.2725, 0.4274], ["Si", "8c", 0.0266, 0.3028, 0.246], ["O", "4a", 0, 0, 0.7172], ["O", "4b", 0.25, 0.0814, 0.4619], ["O", "4b", 0.25, 0.4079, 0.5235], ["O", "8c", 0.0856, 0.2248, 0.1362], ["O", "8c", 0.0923, 0.2782, 0.7971], ["O", "8c", 0.132, 0.3065, 0.3452]], "relaxed_in": "r²SCAN", "before_relaxation": {"source": "a calculated one from the Materials Project", "space_group": "Ama2", "cell": {"a": 11.29, "b": 8.225, "c": 12.141}, "sites": [["K", "4a", 0, 0, 0], ["K", "4a", 0, 0, 0.4706], ["K", "4b", 0.25, 0.0507, 0.6838], ["K", "4b", 0.25, 0.2411, 0.967], ["Ba", "4b", 0.25, 0.0031, 0.2233], ["Si", "4b", 0.25, 0.2722, 0.4249], ["Si", "8c", 0.0271, 0.303, 0.2444], ["O", "4a", 0, 0, 0.7156], ["O", "4b", 0.25, 0.0812, 0.4584], ["O", "4b", 0.25, 0.4059, 0.5216], ["O", "8c", 0.086, 0.2255, 0.1349], ["O", "8c", 0.0915, 0.2788, 0.7948], ["O", "8c", 0.132, 0.3073, 0.3435]]}}, "notes_on_the_results": {"notes": ["Through its 8 O, Ba shares a face with 1 Si, edges with 2 Si, and corners with 3 Si. Through its 4 O, Si1 shares a face with 1 Ba, and corners with 1 Ba and 2 Si (Si–O–Si 166°). Through its 4 O, Si2 shares an edge with 1 Ba, and corners with 1 Ba and 2 Si (Si–O–Si 156 to 166°). That count leaves out K.", "The K₂SiO₃ in the mixture lies 5 meV per atom below a measured form, which is in space group P2_1/c (COD 1530995).", "The relaxed crystal is itself among the listed phases, one from the Materials Project, and the Materials Project or the COD lists a sample in its space group.", "No moments survive from a start with parallel spins.", "The band gap is indirect, from a point near k = (0, 0.42, 0) to Γ. The least direct gap lies at Γ. Here k is in the reciprocal axes of the conventional cell."]}, "run_times": {"relaxation_and_ground_state": ["The learned potential PET-MAD, first guess at the structure, which DFT may not use (34 atoms): 16 s on 4 vCPUs (AMD EPYC).", "r²SCAN single point (34 atoms, 18 k-points, spin-polarised): 46 s on 4 vCPUs (AMD EPYC).", "r²SCAN single point (34 atoms, 96 k-points): 19 s on 16 vCPUs (AMD EPYC).", "r²SCAN relaxation (34 atoms, 18 k-points, 7 steps): 20 s on 16 vCPUs (AMD EPYC).", "r²SCAN single point with band energies, 2 runs (34 atoms, 18 k-points): 15 s (bands at 11 k-points) and 26 s (bands at 39 k-points) on 16 vCPUs (AMD EPYC).", "Together these used 25 vCPU-minutes."]}}